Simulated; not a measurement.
{"formula": "CaLaCrSnO6", "space_group": "Pc", "property": "band gap and magnetic moments under pressure", "method": {"name": "r²SCAN+U (U = 1 eV on Cr), from cells of slightly less and more volume with the shape and atoms relaxed, at 0 K", "program": "dft", "known_error": "In our tests of r²SCAN on nine mostly stiff crystals without moments, the gap's dE/d ln V was on average 1.0 eV from the measured one and its dE/dP 7 meV per GPa, though a soft crystal's error per GPa can be many times that, and those tests say nothing of a magnet's slopes."}, "notes": ["The slopes leave out spin–orbit coupling, which can change them.", "The remaining notes are on the crystal's structure and ground state.", "In our tests on oxides, the gap in r²SCAN with a U missed measured ones by 0.5 eV on average, and was about as often too wide as too narrow.", "r²SCAN+U can choose the wrong magnetic order, or give one to a crystal that really has none."], "values": {"gap_slope_with_pressure_meV_per_GPa": 19.6, "gap_slope_with_log_volume_eV": -3.48, "least_direct_gap_slope_with_log_volume_eV": -3.4, "log_moment_slope_with_log_volume": 0.14, "hydrostatic_bulk_modulus_GPa": 177}, "structure": {"cell": {"a": 5.531, "b": 5.615, "c": 9.597, "beta": 124.97}, "sites": [["Ca", "2a", 0, 0.2024, 0], ["La", "2a", 0.4782, 0.287, 0.4991], ["Cr", "2a", 0.2375, 0.2501, 0.7501], ["Sn", "2a", 0.7362, 0.2501, 0.2484], ["O", "2a", 0.0748, 0.035, 0.294], ["O", "2a", 0.3906, 0.4597, 0.2013], ["O", "2a", 0.4785, 0.0417, 0.7052], ["O", "2a", 0.5758, 0.2722, 0.9956], ["O", "2a", 0.909, 0.2225, 0.5031], ["O", "2a", 0.9938, 0.4536, 0.7973]], "relaxed_in": "r²SCAN+U (U = 1 eV on Cr)", "starting_structure": "a calculated one from the Alexandria database"}, "ground_state": {"method": "r²SCAN+U", "program": "dft", "energy_above_hull_meV_per_atom": 33, "band_gap_eV": 2.56, "band_gap_with_spin_orbit_eV": 2.56, "magnetic_order": "ferromagnetic"}, "notes_on_the_results": {"notes": ["With 2% less and more volume (steps of 0.02 in ln V), and the shape and atoms relaxed, in the same magnetic order, the pressure changes by +3.71 and −3.39 GPa, which is a bulk modulus of 177 GPa. Each 1% of volume changes a by 0.29%, b by 0.36% and c by 0.33%, and the angles too.", "The r²SCAN+U gap changes by +70 meV when squeezed and by −69 meV when stretched, so dE/d ln V is −3.48 eV and dE/dP is 19.6 meV per GPa.", "The least direct gap changes by +68 meV when squeezed and by −67 meV when stretched, so its dE/d ln V is −3.40 eV and its dE/dP is 19.1 meV per GPa.", "The integral of the spin density's size, which is 0.32 μB per atom, changes by −0.26% when squeezed and by +0.29% when stretched, so d ln m/d ln V is 0.14. The net moment doesn't change.", "The remaining notes are on the crystal's structure and ground state.", "The gap depends on the magnetic order: on the k-points of the final runs in r²SCAN+U, an order with opposed spins at +1.3 meV per Cr has a gap about 0.3 eV wider than the given order's."]}, "run_times": {"this_property": ["r²SCAN+U relaxation in a fixed cell, 7 runs (20 atoms, 150 k-points, spin-polarised): from 65 s (3 steps) to 1.9 min (5 steps) on 16 vCPUs (AMD EPYC), summing to 10 min.", "r²SCAN+U single point with band energies, 3 runs (20 atoms, 150 k-points, spin-polarised): from 46 s (bands at 48 k-points) to 1.8 min (bands at 60 k-points) on 16 vCPUs (AMD EPYC), summing to 3.5 min.", "Together these used 3.6 vCPU-hours."]}}